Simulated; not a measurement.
{"formula": "BiIr2O6", "space_group": "P-31m", "property": "Bader charges", "method": {"name": "r²SCAN, with Bader's analysis of the density", "program": "our DFT code", "known_error": "In our tests on over 100 crystals, our DFT code's and VASP's mean charges of an element differed by 0.01 e in the median, and by about 0.3 e at most, in perchlorates, where our DFT code's match a calculation with all the electrons."}, "notes": ["A Bader charge is not an oxidation state: in a salt it's usually smaller, and in an alloy it also counts how the atoms share the space.", "Our own script averages the atoms' charges, and gives any maximum of the density on a bond between two like atoms of a non-metal or metalloid to those atoms.", "The values leave out spin–orbit coupling.", "The remaining notes are on the crystal's structure and ground state.", "With spin–orbit coupling a gap in r²SCAN is usually too narrow, so it needn't be nearer the real one than the gap without.", "The magnetic orders were compared without spin–orbit coupling, which is strong on Ir, and can change which is lowest.", "r²SCAN can choose the wrong magnetic order, or give one to a crystal that really has none."], "caution": "The crystal's structure or ground state is in some doubt; see the notes after the results.", "values": {"mean_charges_e": {"Bi": 2.09, "Ir": 1.9, "O": -0.98}, "mean_basin_volumes_Å3": {"Bi": 17.7, "Ir": 12.0, "O": 12.3}}, "structure": {"cell": {"a": 5.269, "c": 4.805}, "sites": [["Bi", "1a", 0, 0, 0], ["Ir", "2d", "1/3", "2/3", 0.5], ["O", "6k", 0.3668, 0, 0.2805]], "relaxed_in": "r²SCAN", "starting_structure": "a calculated one from the Alexandria database"}, "ground_state": {"method": "r²SCAN", "program": "our DFT code", "energy_above_hull_meV_per_atom": 66, "magnetic_order": "antiferromagnetic"}, "notes_on_the_results": {"notes": ["The remaining notes are on the crystal's structure and ground state.", "Without a U, the gap in r²SCAN of a compound with moments on an open d shell can be several times too narrow."]}, "run_times": {"this_property": ["Our DFT code, r²SCAN single point with Bader charges (18 atoms, 600 k-points, spin-polarised): 18 s on 16 vCPUs (AMD EPYC)."]}}